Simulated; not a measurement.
{"formula": "CoF2", "space_group": "P4_2/mnm", "property": "the elastic constants, and the bulk, shear and Young's moduli, in a hybrid", "method": {"name": "small strains in a hybrid, starting from the crystal as relaxed in PBE0", "program": "dft", "run_in": "PBE0", "as_run": ["The DFT code strained the relaxed crystal in PBE0. Its stresses aren't corrected for its coarse k-mesh, since r²SCAN may not hold this insulator's state."], "in_general": "The crystal is strained slightly along each independent direction, in the hybrid that relaxed it and its own magnetic order. Each cell's atoms are relaxed on a coarse k-mesh, and r²SCAN's change of stress on a fine one corrects for that, except in a magnetic or correlated insulator, or where a strain nearly closes r²SCAN's gap. The moduli are Hill's means at 0 K. The DFT code relaxes the crystal and each strained cell's atoms, and gives the stresses. Our own scripts combine them and fit the constants."}, "notes": ["The DFT code strained the relaxed crystal in PBE0. Its stresses aren't corrected for its coarse k-mesh, since r²SCAN may not hold this insulator's state."], "caution": "Some of these results are doubtful; see the notes after them.", "structure": {"cell": {"a": 4.712, "c": 3.185}, "sites": [["Co", "2a", 0, 0, 0], ["F", "4f", 0.3041, 0.3041, 0]], "relaxed_in": "PBE0", "starting_structure": "a measured one from the Crystallography Open Database"}, "values": {"bulk_modulus_in_GPa": 109, "shear_modulus_in_GPa": 31, "Young's_modulus_in_GPa": 84}, "notes_on_the_results": {"notes": ["Elastic constants in GPa (atoms relaxed under strains of about 1%, x along a and y in the plane of a and b): C₁₁ = 117, C₁₂ = 107, C₁₃ = 86.9, C₃₃ = 202, C₄₄ = 39.8, C₆₆ = 86.7.", "A polycrystal, by Hill's mean: bulk modulus 109 GPa, shear modulus 30.7 GPa, Young's modulus 84.2 GPa, Poisson's ratio 0.37. The crystal is so anisotropic that the mean is only a rough guide, since Reuss's and Voigt's bounds put the shear modulus between 17.7 and 43.6 GPa."]}, "run_times": {"this_calculation": ["PBE0 relaxation in a fixed cell for the elastic constants, 5 runs (6 atoms, 64 k-points, spin-polarised): from 13 s (5 steps) to 62 s (3 steps) on 16 vCPUs, summing to 3.3 min."]}}